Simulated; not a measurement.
{"formula": "YMg2Ge", "space_group": "P4/mmm", "property": "orbital make-up of the electronic states", "method": {"name": "r²SCAN, with Löwdin's projections of the states", "program": "our DFT code", "known_error": "In our tests on 61 crystals, our DFT code and VASP agreed within 0.05 eV on a centre and 1 point on a share nine times in ten, but another choice of orbitals often changes a share by 10 to 60% of itself, and typically moves a centre by 0.1 eV, or by 0.3 for an early metal's d and 0.7 for a metal's p."}, "notes": ["Our DFT code projects the states on free atoms' orbitals, made orthogonal by Löwdin's method, and our own script averages over energy, so counts and shares are approximate.", "A shell's centre is the mean energy of the middle 80% of its filled states, over all its element's atoms, and its marks are the means around their 10% and 90% points. Its count includes its share of the bonds, so a formally empty shell has one too.", "Energies are from the Fermi level, and states are counted down to −17 eV. A shell may have gaps between its marks, so its centre is a mean and needn't be a level. Weight in a distant band can pull a mark far out, and the centre too.", "Densities of states are of both spins, and are converged to about 5%, except beside narrow peaks and in dips. Those at the Fermi level are averaged over about 0.1 eV, so beside a steep edge they take in its tail.", "The rest of the states lies in shells that aren't named, such as most elements' outer s, or in no orbital, as between the atoms. Most metals' empty p shells aren't projected on, so their neighbours' counts and shares take in part of that weight.", "The d shell of Y is wide enough to take in part of the neighbours' states, so its weight in the filled states and at the Fermi level can be too high."], "structure": {"cell": {"a": 4.31, "c": 4.676}, "sites": [["Y", "1a", 0, 0, 0], ["Mg", "2e", 0, 0.5, 0.5], ["Ge", "1c", 0.5, 0.5, 0]], "relaxed_in": "r²SCAN", "starting_structure": "a calculated one from the Alexandria database"}, "values": {"filled_shells": {"Y 4d": {"electrons_per_atom": 2.7, "centre_eV": -2.08, "lower_mark_eV": -5.7, "upper_mark_eV": -0.5}, "Ge 4s": {"electrons_per_atom": 1.5, "centre_eV": -8.67, "lower_mark_eV": -9.3, "upper_mark_eV": -5.8}, "Ge 4p": {"electrons_per_atom": 3.6, "centre_eV": -2.62, "lower_mark_eV": -4.7, "upper_mark_eV": -1.2}}, "states_at_the_fermi_level_per_eV_per_atom": 0.31, "mean_states_per_eV_per_atom_in_ranges_from_the_fermi_level": {"−1.5 to 0 eV": 0.33, "−0.3 to 0 eV": 0.29, "0 to 0.3 eV": 0.39, "0 to 1.5 eV": 0.46}, "shares_at_the_fermi_level_percent": {"Y 4d": 58, "Ge 4p": 12, "Ge 4s": 1, "the rest": 28}, "states_at_the_fermi_level_per_eV_per_atom_of_its_element": {"Y 4d": 0.73, "Ge 4s": 0.016, "Ge 4p": 0.15}}, "ground_state": {"method": "r²SCAN", "program": "our DFT code", "energy_above_hull_meV_per_atom": 155, "magnetic_order": "none"}, "notes_on_the_results": {"notes": ["Within 1.5 eV of the Fermi level the density of states, per eV and atom and averaged over about 0.1 eV, is highest (0.70) at the lower end of that range. Within 1.5 eV of the Fermi level it is lowest (0.25) at −0.50 eV."]}, "run_times": {"this_property": ["Our DFT code, r²SCAN single point with density of states (4 atoms, 8×8×8 k-mesh, 3,150-point k-mesh for the density of states): 25 s on 4 vCPUs (Intel Xeon)."]}}